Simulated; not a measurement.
{"formula": "Hf3NbC4", "space_group": "R-3m", "property": "optical response and colour of a metal", "method": {"name": "r²SCAN", "program": "dft", "known_error": "In our tests on 21 metals, its reflectance near 633 nm missed the measured one by 4 percentage points in the median, but by 19 to 28 in copper, TiN and AuAl₂, and in an earlier test by 38 in VN."}, "notes": ["The spectrum is that of independent particles, without local fields or spin–orbit coupling. The free electrons' damping isn't calculated, but taken as 0.1 eV. The transitions between bands are smeared by 0.1 eV, and their lifetimes, which would smooth peaks and dips, are left out.", "A reflectance is a flat surface's at normal incidence, and the colour is that of its mirror reflection in daylight. They and ε are means over polarisations. The film is free-standing and has that mean ε, and the sunlight is AM1.5G. The sphere is far smaller than the wavelength, and a value for a range is a mean over photon energy. The dip is the lowest clear local minimum from 390 to 750 nm, and its place is only rough.", "The lowest plasmon is taken as the first energy at which ε₁ rises through zero with an ε₂ under 2, or under 5 if that zero is sharp. The strongest peak of energy loss can lie far higher. Over 8 eV ε₁ often grazes zero, so the plasmon can be many eV wide, and another zero could have counted. Its energy hasn't been tested against measurement."], "structure": {"cell": {"a": 3.251, "c": 31.869}, "sites": [["Hf", "3a", 0, 0, 0], ["Hf", "6c", 0, 0, 0.2491], ["Nb", "3b", 0, 0, 0.5], ["C", "6c", 0, 0, 0.1267], ["C", "6c", 0, 0, 0.3756]], "relaxed_in": "r²SCAN", "starting_structure": "a calculated one, made by putting other elements into a structure from the Materials Project or the Crystallography Open Database and relaxing it with the learned potential PET-OMat"}, "values": {"unscreened_plasma_energy_of_free_electrons_eV": 4.33, "least_unscreened_plasma_energy_over_polarisations_eV": 4.06, "polarisation_of_plasmon_and_onset": "none, as they are those of the mean ε", "lowest_plasmon_eV": 21.88, "interband_onset_eV": null, "reflectance_percent": {"450 nm": 39, "550 nm": 40, "633 nm": 40, "650 nm": 39}, "permittivity_at_633_nm": {"ε1": 7.6, "ε2": 12}, "dip_in_reflectance": {"wavelength_nm": 750, "reflectance_percent": 37}, "interband_ε2": {"0.5 eV": 42, "0.75 eV": 26, "1 eV": 15, "1.25 eV": 11, "1.5 eV": 9.9, "2 eV": 12, "3 eV": 12, "5 eV": 11}, "colour_CIELAB": {"L*": 70, "a*": 0, "b*": 1, "C*": 1}, "sunlight_absorbed_by_an_opaque_piece_percent": 53, "daylight_through_a_10_nm_film_percent": 34, "width_of_hyperbolic_range_eV": 0.0, "absorption_of_a_small_sphere_in_water_um2_per_um3": {"400 to 700 nm": 13, "700 to 1350 nm": 9.4}, "mean_interband_ε2_from_800_to_2500_nm": 19}, "ground_state": {"method": "r²SCAN", "program": "dft", "energy_above_hull_meV_per_atom": 5, "magnetic_order": "none"}, "notes_on_the_results": {"notes": ["The free electrons' plasma energy is 4.33 eV (4.5 across c and 4.1 along c). The mean ε₁ first rises through zero at 1.35 eV, but with an ε₂ of 11 that is too damped to count as a plasmon. The lowest zero that is sharp, or has little loss, is the plasmon at 21.88 eV.", "Up to 8 eV, the mean ε₂ of the transitions between bands has local peaks of 44 at 0.4 eV, 13 at 2.2 eV and 14 at 4.8 eV. It is already over 1 at 0.3 eV, the lowest energy that is looked at, so no onset is given. A clear window, in which it stays under 1 just above the plasmon, is looked for only where the plasmon lies under 5 eV.", "At 633 nm, depending on the polarisation, it reflects 41% across c and 38% along c, a contrast of 3 points.", "Between 0.5 and 5 eV, a small sphere of it in water absorbs with its most prominent peak at 1.36 eV, where its cross-section for each volume is 12 μm² per μm³ and ε is −2.3 + 10i for the polarisation that absorbs most. By 5 eV that cross-section has risen further, to 43. The sphere's plasmon needs ε₁ near −3.5 and a small ε₂.", "From 6.78 eV to 7.87 eV, ε₁ is negative for one polarisation and positive for another, and that is the widest of several such stretches. But to count as hyperbolic it has to be larger in size than ε₂ in both, and no such range is 0.05 eV wide. Within that stretch it comes nearest at 6.92 eV, where ε is −0.53 + 7.8i across c and 0.88 + 7.0i along c."]}, "run_times": {"this_property": ["r²SCAN single point with independent-particle optics (8 atoms, 675 k-points, 52 empty bands): 4.9 min on 4 vCPUs (AMD EPYC)."]}}